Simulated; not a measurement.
{"formula": "Sc2H4S", "space_group": "R-3m", "property": "electric field gradients and quadrupole couplings", "method": {"name": "r²SCAN", "program": "dft", "known_error": "In our tests on 74 crystals, 83 quadrupole couplings of various elements lay typically 10% from the measured ones, and within 25% four times in five, though small ones can be far off."}, "notes": ["The gradients are for atoms at rest. Vzz is the tensor's principal value of largest size. A coupling is the size of eQVzz/h, for the isotope's tabulated quadrupole moment Q (Stone, IAEA, INDC(NDS)-0833, 2021). A site's number counts its element's sites in the structure's order.", "Our tests had no ²H."], "caution": "The crystal's structure or ground state is in some doubt; see the notes after the results.", "values": {"sites": {"Sc": {"Vzz_1e21_V_per_m2": 1.63, "asymmetry": 0.0, "Vzz_axis": "along c (towards a neighbouring H)", "isotope": "45Sc", "quadrupole_coupling_size_MHz": 8.67, "highest_NQR_line_MHz": 1.86}, "H1": {"Vzz_1e21_V_per_m2": 0.26, "asymmetry": 0.0, "isotope": "2H", "quadrupole_coupling_size_MHz": 0.018, "highest_NQR_line_MHz": 0.013}, "H2": {"Vzz_1e21_V_per_m2": -0.62, "asymmetry": 0.0, "isotope": "2H", "quadrupole_coupling_size_MHz": 0.043, "highest_NQR_line_MHz": 0.032}, "S": {"Vzz_1e21_V_per_m2": 2.56, "asymmetry": 0.0, "isotope": "33S", "quadrupole_coupling_size_MHz": 4.29, "highest_NQR_line_MHz": 2.15}}}, "structure": {"cell": {"a": 3.436, "c": 19.682}, "sites": [["Sc", "6c", 0, 0, 0.2424], ["H", "6c", 0, 0, 0.1383], ["H", "6c", 0, 0, 0.4338], ["S", "3a", 0, 0, 0]], "relaxed_in": "r²SCAN", "starting_structure": "a calculated one from the Alexandria database"}, "ground_state": {"method": "r²SCAN", "program": "dft", "energy_above_hull_meV_per_atom": 8, "magnetic_order": "none"}, "notes_on_the_results": {"notes": ["At H1, H2 and S, a coarser mesh of k-points may change the gradient by up to a quarter, or by 0.04 × 10²¹ V/m² where it is small.", "The remaining notes are on the crystal's structure and ground state.", "The ground state's bands, in r²SCAN, touch or overlap only slightly, and that functional can close a real gap."]}, "run_times": {"this_property": ["r²SCAN single point with electric field gradients (7 atoms, 6,250 k-points): 4 s on 16 vCPUs (AMD EPYC).", "r²SCAN single point with electric field gradients (7 atoms, 3,200 k-points): 13 s on 4 vCPUs (Intel Xeon).", "Together these used 1.9 vCPU-minutes."]}}